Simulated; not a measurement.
{"material": "amorphous SiO₂/largely crystalline HfO₂ with an oxide layer of 75% Ti and 25% Li", "family": "dipole layers between amorphous silica and largely crystalline hafnia", "design": {"dopant": "Li", "codopant": "Ti", "share": 75}, "added_cations_1e14_per_cm2": {"Li": 1.81, "Ti": 5.44}, "method": "Learned potentials made this structure. NEP89 quenched the two films, and PET-MAD relaxed them, and then, with every mass set to 25 u, melted the middle of the stack at 5000 K, held it at 3200 K for 4.5 ps, cooled it to 1400 K in 9 ps and then to 100 K, and relaxed it. r²SCAN at 500 eV (PAW, Γ point, dipole correction) then relaxed it for up to 12 steps, towards 0.12 eV/Å. Atoms tagged 0 stayed where the potentials put them, and those tagged 2 moved as one body. The undoped stacks' and crystalline oxides' values were calculated beforehand in the DFT code, with the same PAW files. A threshold shift is the vacuum step of a blank, which is the same stack with a layer of HfO₂, less this stack's.", "check_against_measurements": "This method missed its check: for six elements, differences between mean shifts were 0.32 V off, where 0.25 was allowed and predicting no change gives 0.44. That supports a large change's direction, and not its size. The other quantities are unchecked. No measured shift was compared for Li. Measured with Ti alone, in other stacks: about +0.25 V for 1 nm of its oxide (Maeng et al., Applied Physics Letters 96, 082905, 2010).", "limits": "There is no silicon channel, gate metal or fixed charge, and the layer was put at the interface by hand. The potentials have no explicit long-range electrostatics. PET-MAD's energies favour large dipoles more than r²SCAN's do, so it probably exaggerates differences between layers. The slab's free faces can set its gap. The melt's height is fixed by an assumed volume for each oxide, which the added thickness mostly repeats.", "note": "This is one small glass. Its step scatters from glass to glass by 0.6 to 1.2 V, depending on the layer, so only the mean of many is a prediction. A state's shares are as the DFT code divides it among the atoms, and another division would give other shares.", "zero_of_the_shifts": "The blank only adds HfO₂ to HfO₂, which should shift nothing, yet its vacuum step lies 0.26 ± 0.05 V from that of the stack with no layer, for an unknown cause. So the zero of these shifts is unsure by about that much, and those from the blank were mostly more negative than the measured ones.", "threshold_shift_of_all_cells_V": {"mean": -0.454, "standard_error": 0.077, "cells": 128, "mean_from_the_stack_with_no_layer": -0.189}, "r2SCAN": {"vacuum_step_hafnia_less_silica_eV": -0.314, "slab_gap_eV": 2.835, "highest_filled_state_shares": {"O": 0.93, "Si": 0.0, "Hf": 0.02, "Ti": 0.05, "Li": 0.0}, "lowest_empty_state_shares": {"O": 0.2, "Si": 0.02, "Hf": 0.0, "Ti": 0.77, "Li": 0.0}, "threshold_shift_V": -1.61, "largest_force_left_eV_per_angstrom": 0.052, "dopants": {"Li": {"effective_coordination_number": 3.15, "oxygen_bond_angstrom": 1.969, "share_of_its_oxygens_on_Si": 0.71, "share_of_its_oxygens_on_Hf": 0.29}, "Ti": {"effective_coordination_number": 4.38, "oxygen_bond_angstrom": 1.867, "share_of_its_oxygens_on_Si": 0.36, "share_of_its_oxygens_on_Hf": 0.45}}, "Si_O_Si_bridges": 43, "oxygens_on_one_Si": 10, "O_O_bonds": 0}, "structure_from_the_learned_potentials": {"cell_angstrom": [10.5, 10.5, 29.0], "elements": "O O O O O Si O Si O O O O Si O Si O Si O Si O O O O Si O Si Si Si O Si O O O Si O Si Si O Si Si O O Si O O Si O Si O O O O O O O Si Si O O O O Si O O O O O O Si O O Si O O O O Hf O Hf Hf Hf Hf O O O O O O O Hf O O O O O O Hf O Hf Hf O O O O O O Hf O O O O Hf O Hf O O O Hf O Hf O O O O Hf O O O O O Hf Hf Hf O O Hf Hf O O Hf O Hf Hf Hf O O O O Ti O O Ti Li Ti O O O Li Ti O Ti O Ti O O", "tags": "111010001010100110011111111010010001111111010010001100111010000001000010112111222221212221211121221211112122112121212222221122122212111112112112111111111111111111111", "positions_angstrom": [[3.584, 2.049, 10.03], [2.585, 7.802, 10.154], [6.602, 5.047, 12.214], [7.817, 4.798, 8.199], [0.38, 4.677, 12.167], [1.522, 1.25, 6.448], [5.402, 3.393, 7.942], [4.64, 0.647, 6.579], [6.993, 7.645, 12.109], [2.52, 8.545, 5.628], [4.466, 4.414, 10.016], [1.077, 5.396, 6.928], [4.196, 0.622, 9.561], [9.558, 6.74, 8.16], [8.636, 4.002, 7.042], [9.492, 0.941, 9.483], [2.912, 6.548, 11.101], [3.071, 0.876, 6.334], [10.462, 2.067, 8.801], [3.888, 1.063, 12.951], [9.778, 7.154, 12.318], [7.3, 6.335, 10.01], [5.616, 2.403, 11.52], [0.472, 6.154, 12.855], [8.344, 1.625, 11.675], [3.166, 2.423, 13.551], [5.272, 0.855, 12.149], [1.106, 8.886, 6.345], [0.485, 5.838, 14.437], [4.436, 5.568, 5.947], [0.708, 10.421, 5.885], [0.646, 2.998, 9.984], [4.964, 9.688, 5.945], [10.241, 6.297, 6.74], [1.336, 2.779, 5.842], [8.497, 8.223, 12.442], [6.821, 4.668, 13.84], [8.729, 9.469, 11.369], [4.236, 3.153, 11.009], [9.335, 0.45, 11.034], [0.736, 9.675, 14.249], [9.72, 5.118, 10.047], [2.011, 4.146, 6.475], [0.249, 0.537, 11.782], [1.316, 8.785, 7.972], [4.153, 4.334, 8.426], [3.402, 3.544, 12.323], [5.995, 3.208, 6.417], [0.04, 7.7, 5.962], [4.352, 5.691, 7.567], [2.049, 5.322, 10.322], [8.275, 5.166, 14.343], [7.597, 3.036, 6.312], [9.241, 5.176, 6.073], [2.878, 10.244, 9.437], [0.632, 4.5, 10.578], [6.289, 6.425, 11.337], [9.753, 3.099, 7.783], [4.599, 6.586, 11.296], [5.626, 4.54, 5.552], [3.855, 8.33, 7.867], [4.02, 8.399, 6.237], [4.667, 7.1, 5.501], [5.421, 1.825, 5.813], [1.115, 1.322, 7.993], [5.113, 0.009, 10.772], [2.792, 3.655, 7.828], [5.012, 0.698, 8.163], [2.661, 8.774, 8.889], [3.067, 4.83, 5.433], [2.034, 6.71, 12.505], [8.626, 5.834, 9.128], [2.24, 8.436, 19.436], [5.752, 3.129, 19.8], [2.318, 2.09, 23.566], [5.824, 5.674, 20.01], [2.395, 1.409, 17.871], [6.314, 7.746, 16.115], [7.567, 8.488, 23.139], [2.316, 5.902, 22.044], [0.567, 8.489, 23.142], [0.567, 3.237, 23.141], [7.568, 7.015, 21.751], [9.28, 0.499, 19.909], [0.566, 9.739, 21.557], [1.948, 0.594, 16.121], [0.568, 1.766, 21.751], [5.818, 7.343, 23.565], [0.568, 4.489, 21.559], [4.099, 9.336, 19.37], [9.315, 9.782, 23.512], [9.321, 9.717, 16.113], [5.953, 8.439, 19.395], [4.22, 0.328, 17.964], [9.316, 2.09, 23.565], [7.273, 3.057, 17.789], [4.068, 8.488, 23.142], [7.566, 1.765, 21.751], [5.789, 1.706, 18.381], [5.816, 5.901, 22.043], [1.449, 3.047, 18.447], [9.317, 3.232, 19.345], [7.568, 5.928, 18.105], [4.128, 7.771, 17.952], [2.317, 7.341, 23.567], [2.787, 5.709, 16.268], [5.816, 0.652, 22.041], [9.317, 7.341, 23.567], [5.87, 0.416, 19.944], [9.334, 8.446, 19.861], [4.065, 4.487, 21.56], [0.484, 9.711, 19.453], [7.566, 9.738, 21.555], [2.154, 7.195, 17.68], [4.065, 9.738, 21.558], [2.437, 5.424, 19.772], [2.314, 9.783, 23.515], [2.316, 0.652, 22.042], [0.567, 7.016, 21.752], [9.317, 0.653, 22.04], [5.817, 2.092, 23.566], [5.816, 4.533, 23.517], [8.343, 8.637, 13.97], [9.311, 5.657, 19.946], [7.567, 3.237, 23.142], [4.067, 1.765, 21.752], [9.17, 6.85, 16.225], [4.066, 7.014, 21.755], [7.565, 4.488, 21.558], [2.314, 4.532, 23.518], [7.49, 4.391, 19.386], [9.317, 5.902, 22.042], [7.648, 9.682, 19.433], [9.33, 1.277, 14.295], [9.618, 3.566, 16.444], [4.248, 4.475, 16.109], [4.3, 4.522, 19.402], [9.316, 4.531, 23.515], [2.274, 0.478, 19.765], [9.141, 1.981, 17.846], [5.817, 9.783, 23.514], [0.571, 4.47, 19.411], [9.302, 7.05, 18.399], [4.067, 3.237, 23.143], [0.364, 8.441, 17.816], [0.475, 5.84, 17.927], [7.528, 0.629, 17.926], [6.411, 0.32, 13.14], [0.469, 0.764, 13.583], [4.072, 2.984, 17.76], [3.777, 2.915, 14.923], [0.765, 9.667, 16.152], [2.22, 6.849, 14.821], [9.615, 5.155, 15.571], [7.007, 3.044, 13.772], [1.6, 2.167, 13.66], [7.841, 8.415, 17.823], [7.283, 3.304, 11.322], [6.029, 7.219, 17.796], [5.087, 5.379, 17.704], [8.162, 8.387, 15.81], [5.592, 5.094, 14.744], [7.802, 1.49, 13.438], [0.319, 0.603, 17.895], [1.988, 8.257, 16.03]]}, "structure_after_r2SCAN": {"cell_angstrom": [10.5, 10.5, 29.0], "elements": "O O O O O Si O Si O O O O Si O Si O Si O Si O O O O Si O Si Si Si O Si O O O Si O Si Si O Si Si O O Si O O Si O Si O O O O O O O Si Si O O O O Si O O O O O O Si O O Si O O O O Hf O Hf Hf Hf Hf O O O O O O O Hf O O O O O O Hf O Hf Hf O O O O O O Hf O O O O Hf O Hf O O O Hf O Hf O O O O Hf O O O O O Hf Hf Hf O O Hf Hf O O Hf O Hf Hf Hf O O O O Ti O O Ti Li Ti O O O Li Ti O Ti O Ti O O", "tags": "111010001010100110011111111010010001111111010010001100111010000001000010112111222221212221211121221211112122112121212222221122122212111112112112111111111111111111111", "positions_angstrom": [[3.63, 2.097, 10.067], [2.661, 7.785, 10.126], [6.816, 5.161, 12.217], [7.817, 4.798, 8.199], [0.459, 4.761, 12.164], [1.522, 1.25, 6.448], [5.402, 3.393, 7.942], [4.64, 0.647, 6.579], [7.185, 7.718, 12.162], [2.52, 8.545, 5.628], [4.494, 4.465, 9.998], [1.077, 5.396, 6.928], [4.215, 0.652, 9.596], [9.558, 6.74, 8.16], [8.636, 4.002, 7.042], [9.492, 0.949, 9.455], [3.043, 6.54, 11.062], [3.071, 0.876, 6.334], [10.462, 2.067, 8.801], [4.038, 1.308, 13.098], [9.963, 7.258, 12.333], [7.35, 6.43, 9.987], [5.707, 2.496, 11.505], [0.653, 6.238, 12.84], [8.46, 1.696, 11.673], [3.33, 2.699, 13.667], [5.349, 0.984, 12.211], [1.106, 8.886, 6.345], [0.786, 6.0, 14.427], [4.436, 5.568, 5.947], [0.708, 10.421, 5.885], [0.646, 3.03, 9.971], [4.964, 9.688, 5.945], [10.241, 6.297, 6.74], [1.336, 2.779, 5.842], [8.687, 8.332, 12.467], [7.125, 4.843, 13.837], [8.864, 9.526, 11.333], [4.307, 3.22, 11.02], [9.438, 0.515, 11.03], [1.318, 10.104, 14.232], [9.729, 5.128, 10.052], [2.011, 4.146, 6.475], [0.391, 0.641, 11.694], [1.316, 8.785, 7.972], [4.153, 4.334, 8.426], [3.54, 3.713, 12.338], [5.995, 3.208, 6.417], [0.04, 7.7, 5.962], [4.352, 5.691, 7.567], [2.101, 5.336, 10.289], [8.563, 5.366, 14.354], [7.597, 3.036, 6.312], [9.241, 5.176, 6.073], [2.91, 10.245, 9.445], [0.666, 4.539, 10.571], [6.431, 6.532, 11.365], [9.753, 3.099, 7.783], [4.741, 6.644, 11.275], [5.626, 4.54, 5.552], [3.855, 8.33, 7.867], [4.02, 8.399, 6.237], [4.667, 7.1, 5.501], [5.421, 1.825, 5.813], [1.115, 1.322, 7.993], [5.105, 0.099, 10.857], [2.792, 3.655, 7.828], [5.012, 0.698, 8.163], [2.661, 8.774, 8.889], [3.067, 4.83, 5.433], [2.206, 6.743, 12.458], [8.626, 5.834, 9.128], [2.849, 8.968, 19.5], [6.355, 3.654, 19.87], [2.956, 2.645, 23.622], [6.431, 6.224, 20.033], [3.009, 1.88, 17.928], [6.878, 8.139, 16.189], [8.206, 9.043, 23.195], [2.954, 6.456, 22.1], [1.205, 9.044, 23.198], [1.206, 3.792, 23.197], [8.206, 7.57, 21.807], [9.891, 1.062, 19.925], [1.205, 10.294, 21.613], [2.685, 0.846, 16.257], [1.206, 2.321, 21.807], [6.456, 7.898, 23.621], [1.206, 5.044, 21.614], [4.719, 9.837, 19.442], [9.953, 10.337, 23.568], [9.955, 10.004, 16.067], [6.566, 8.941, 19.45], [4.855, 0.821, 18.055], [9.954, 2.645, 23.621], [7.917, 3.532, 17.924], [4.706, 9.043, 23.198], [8.204, 2.32, 21.807], [6.408, 2.209, 18.471], [6.454, 6.456, 22.099], [2.028, 3.531, 18.485], [9.946, 3.772, 19.466], [8.178, 6.39, 18.16], [4.719, 8.251, 18.032], [2.955, 7.896, 23.623], [3.253, 6.095, 16.373], [6.454, 1.207, 22.096], [9.955, 7.896, 23.622], [6.515, 0.932, 20.013], [9.955, 8.978, 19.888], [4.703, 5.042, 21.616], [1.111, 10.217, 19.498], [8.205, 10.294, 21.611], [2.756, 7.655, 17.754], [4.703, 10.293, 21.614], [3.07, 5.952, 19.807], [2.953, 10.338, 23.571], [2.954, 1.208, 22.098], [1.205, 7.571, 21.808], [9.955, 1.208, 22.096], [6.455, 2.647, 23.622], [6.454, 5.088, 23.573], [8.661, 8.895, 13.954], [9.929, 6.2, 20.005], [8.205, 3.792, 23.198], [4.705, 2.32, 21.808], [9.712, 7.201, 16.247], [4.705, 7.569, 21.811], [8.203, 5.043, 21.614], [2.952, 5.087, 23.574], [8.121, 4.896, 19.473], [9.955, 6.457, 22.098], [8.25, 10.16, 19.478], [9.513, 1.38, 14.222], [10.161, 3.962, 16.529], [4.655, 4.829, 16.201], [4.926, 5.054, 19.464], [9.954, 5.086, 23.57], [2.884, 1.016, 19.815], [9.761, 2.402, 18.062], [6.456, 10.338, 23.57], [1.196, 4.972, 19.481], [9.916, 7.541, 18.437], [4.705, 3.792, 23.198], [1.001, 8.924, 17.867], [1.092, 6.354, 18.042], [8.132, 1.091, 17.974], [6.524, 0.444, 13.152], [0.68, 1.007, 13.476], [4.648, 3.429, 17.833], [3.948, 3.327, 14.986], [1.411, 10.04, 16.16], [2.474, 7.042, 14.897], [9.918, 5.446, 15.597], [7.263, 3.211, 13.741], [1.751, 2.445, 13.75], [8.446, 8.888, 17.849], [7.392, 3.379, 11.404], [6.601, 7.658, 17.873], [5.633, 5.826, 17.699], [8.722, 8.744, 15.843], [5.936, 5.333, 14.753], [7.954, 1.585, 13.448], [0.919, 1.078, 17.909], [2.514, 8.565, 16.001]]}, "run_times": ["melt and quench of 2 cells with the learned potential PET-MAD, 64 runs (165 atoms): 2,270 to 5,485 s each on 4 vCPUs (AMD EPYC, Intel Xeon).", "r²SCAN relaxation, 128 runs (165 atoms): 124 to 843 s each on 16 vCPUs (AMD EPYC, Intel Xeon).", "HSE06 single point, 4 runs (165 atoms): 485 to 1,230 s each on 16 vCPUs (AMD EPYC, Intel Xeon)."]}